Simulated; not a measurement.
{"formula": "Mn6FeSnN2", "space_group": "P4/mmm", "property": "plasma frequency and Fermi velocity", "method": {"name": "r²SCAN", "program": "The DFT code and BoltzTraP2 26.3.1", "known_error": "In our tests on 28 metals, its plasma frequencies missed the measured ones by 13% in the median and were mostly too high, most of all in the magnets Fe and FeSn, at 1.7 and 2.6 times the measured."}, "notes": ["BoltzTraP2 interpolated the bands from 369 irreducible k-points. The sums over the Fermi surface are at 300 K, without spin–orbit coupling. The plasma frequency is Drude's, unscreened. All electrons are taken to have one mean free path λ, which isn't calculated. Correlations that make electrons heavier are left out.", "These are the figures of the magnetic order that is given, and can change much with that order.", "The remaining notes are on the crystal's structure and ground state.", "r²SCAN can give a metal moments that are too large, or that the real one lacks, and can choose the wrong order.", "r²SCAN's large moments on Mn made several metals' volumes over 5% too large in our tests.", "r²SCAN puts the magnetic metals Cr, Fe and Co too low in energy beside many of their compounds, so this crystal's energy above the hull may be too high."], "values": {"plasma_frequency_eV": 3.09, "rms_fermi_velocity_1e5_m_per_s": 3.71, "resistivity_times_mean_free_path_1e-16_ohm_m2": 21.4, "lowest_plasma_frequency_eV": 2.98, "highest_plasma_frequency_eV": 3.15, "resistivity_times_mean_free_path_along_best_axis_1e-16_ohm_m2": 20.6, "resistivity_times_mean_free_path_along_worst_axis_1e-16_ohm_m2": 23.3, "spin_polarisation_of_current_percent": 34}, "structure": {"cell": {"a": 4.027, "c": 7.948}, "sites": [["Mn", "1a", 0, 0, 0], ["Mn", "1b", 0, 0, 0.5], ["Mn", "4i", 0, 0.5, 0.2367], ["Fe", "1c", 0.5, 0.5, 0], ["Sn", "1d", 0.5, 0.5, 0.5], ["N", "2g", 0, 0, 0.2515]], "relaxed_in": "r²SCAN", "starting_structure": "a calculated one, made by putting other elements into a structure from the Materials Project or the Crystallography Open Database and relaxing it with the learned potential PET-OMat"}, "ground_state": {"method": "r²SCAN", "program": "dft", "energy_above_hull_meV_per_atom": 23, "magnetic_order": "ferrimagnetic"}, "notes_on_the_results": {"notes": ["The plasma frequency is 3.15 eV in the ab plane and 2.98 along c, with a root mean square of 3.09.", "The resistivity times λ is 20.6 × 10⁻¹⁶ Ω m² in the ab plane and 23.3 along c, with a harmonic mean of 21.4.", "The mean plasma frequency is 2.53 eV for the majority spin and 1.78 eV for the minority spin, which add in squares. In these sums the two spins have 0.16 and 0.18 states per eV and atom, with root-mean-square velocities of 4.40 and 2.95 × 10⁵ m/s. With one relaxation time, the current's spin polarisation is 34%, in favour of the majority spin."]}, "run_times": {"this_property": ["r²SCAN single point with band energies, 5 runs (10 atoms, 648 k-points, spin-polarised): from 13 s (bands at 65 k-points) to 27 s (bands at 320 k-points) on 16 vCPUs (AMD EPYC), summing to 1.8 min.", "BoltzTraP2, band interpolation and Boltzmann transport, 3 runs (10 atoms, 9 bands): from 6 s (65 irreducible k-points) to 8 s (160 irreducible k-points) on 4 vCPUs (AMD EPYC), summing to 21 s.", "Together these used 30 vCPU-minutes."]}}